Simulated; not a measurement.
{"property": "XPS core-level shifts at a defect", "host": "zircon, ZrSiO₄", "formula": "ZrSiO4", "space_group": "I4_1/amd", "defect": "a vacancy of Zr next to an interstitial H", "symbol": "v_Zr–H_i(-3)", "charge": -3, "series": ["Core-level shifts of the host's atoms around an interstitial guest next to a vacancy of Zr in zircon, ZrSiO₄"], "method": "Every value is calculated by DFT, and not measured, in the plane-wave PAW program VASP 6.6.1. The cell has 180 sites, on a lattice from r²SCAN in our DFT code, with one mean-value k-point, a cutoff of 410 eV and the PAW files H, O, Si_GW and Zr_sv. The start is the lowest state of this charge in an earlier search of many sites, shapes and spins, in r²SCAN and HSE06. Its relaxation is in the meta-GGA r²SCAN, as a closed shell. That state's bonds, charges and core levels are used to choose at most three atoms, within 5.5 Å of the defect. On that structure, r²SCAN, the screened hybrid HSE06 and the GGA PBEsol give each one's binding energy as the difference of two total energies (ΔSCF), without and with a whole core hole. Its electron leaves the cell, the valence electrons relax, and the atoms and the other core electrons are held. The hole has no spin, and there is no spin–orbit coupling. Such an energy holds a constant of the PAW file, so only its shift is given, from a reference in the same supercell. Our own code aligns each cell with the perfect one by its far atoms' core levels, and takes out the potential of a charged defect's images, as Kumagai and Oba's point charges (Phys. Rev. B 89, 195205) in the crystal's calculated static permittivity. Bader charges are from critic2, with the smooth valence density summed in the whole density's basins, so they can differ from all-electron ones. The warm-ups start from neutral atoms' density, which in a charged cell draws a harmless warning from VASP's mixer (BRMIX).", "definitions": "A positive shift is to a higher binding energy. It's that between two peaks of one sample, with one Fermi level, in the limit of few defects. A defect that moves the Fermi level also moves all the peaks together, which isn't counted. A charged defect's own potential is counted, with no screening by free carriers or by a nearby defect of the other sign. The initial-state part is from the Kohn–Sham core level in the ground state, and the screening part is the rest, which is negative where the electrons screen the hole better than at the reference. The final state is the one that an SCF with a closed shell reached, and there are no satellites, widths or intensities. Few atoms lie beside a dilute defect, so a shift doesn't show that its peak could be seen. A small v is a vacancy.", "lab_check": "This method missed its lab check, whose mark was a mean miss of 25%. On 36 shifts of a host's atom with one or two known bonds changed, r²SCAN's mean miss was 0.63 eV, or 56% of the measured shifts' mean size (59% in HSE06 and 52% in PBEsol). Of the 34 that were measured at 0.3 eV or more, it gave 33 the right sign and 1 almost no shift, but it gave the smaller shift of Si–H in silicon the wrong sign. All are lines of O, C, Si, Ge or As, so no metal's line was checked, and none was measured at a lone defect in a bulk crystal. They are of the same bond at a surface, at an interface or in a film, where its strain, screening and charge differ. Our shift was too large in 13 of the 14 where our defect was charged (mostly O–H), and too small in 15 of the 22 where it was neutral. On 6 shifts between two forms of a guest, mostly in heavily doped or implanted samples, r²SCAN's mean miss was 2.55 eV (89%), with every sign right. Most of that miss is from two shifts in SiO₂ between forms of opposite charge, which it made about 2.5 times too large.", "known_error": "In our tests in r²SCAN, a cell about twice as large moved 35 shifts at 16 charged defects by a mean 0.02 eV (1.5% of their mean size) and at most 0.08, and 12 shifts at 6 neutral ones by a mean 0.04 eV (6%) and at most 0.15, at a deep defect in silicon. A cutoff of 600 eV with harder PAW files for the light elements moved 20 shifts by a mean 0.01 eV (0.7%). Like atoms' core levels in the perfect cells differ by up to 0.04 eV, and mostly by under 0.01, so a shift of under 0.1 eV means little. Searching 61 defects again, with three times the random moves, found a lower state at 7 of their 183 stable charges (4%).", "notes": ["H has no core level."], "lines": [{"line": "O 1s", "atom": "O2", "which": "an O that is bonded to H, and is on or near a site of its own, 1.0 Å from the nearest part of the defect", "neighbours_in_r²SCAN": "1 H at 0.98 Å, 1 Si at 1.64 Å and 1 Zr at 2.27 Å", "Bader_charge_in_r²SCAN_e": -1.5, "against": "the line of O in the perfect crystal", "shift_eV": {"r²SCAN": 1.03, "HSE06": 1.01, "PBEsol": 0.92}, "agreement_between_methods": "The three methods agree on the sign. They span 0.11 eV, or 11% of their mean size.", "parts_in_r²SCAN_eV": {"initial_state": 0.3, "screening": 0.73}, "alignment_and_images_included_in_r²SCAN_eV": -0.89, "reference_sites_in_r²SCAN": [{"neighbours": "1 Si at 1.62 Å and 2 Zr at 2.13 to 2.28 Å", "Bader_charge_e": -1.48}]}, {"line": "O 1s", "atom": "O6", "which": "of the O at and around the defect, the one with the largest initial-state shift, which is on or near a site of its own, 2.2 Å from the nearest part of the defect", "neighbours_in_r²SCAN": "1 Si at 1.59 Å and 1 Zr at 2.06 Å", "Bader_charge_in_r²SCAN_e": -1.44, "against": "the line of O in the perfect crystal", "shift_eV": {"r²SCAN": -2.0, "HSE06": -2.06, "PBEsol": -1.94}, "agreement_between_methods": "The three methods agree on the sign. They span 0.12 eV, or 6% of their mean size.", "parts_in_r²SCAN_eV": {"initial_state": -2.03, "screening": 0.03}, "alignment_and_images_included_in_r²SCAN_eV": -0.87, "reference_sites_in_r²SCAN": [{"neighbours": "1 Si at 1.62 Å and 2 Zr at 2.13 to 2.28 Å", "Bader_charge_e": -1.48}]}, {"line": "Zr 3d", "atom": "Zr17", "which": "of the Zr at and around the defect, the one with the largest initial-state shift, which is on or near a site of its own, 3.5 Å from the nearest part of the defect", "neighbours_in_r²SCAN": "8 O at 1.98 to 2.44 Å", "Bader_charge_in_r²SCAN_e": 2.73, "against": "the line of Zr in the perfect crystal", "shift_eV": {"r²SCAN": -1.18, "HSE06": -1.21, "PBEsol": -1.14}, "agreement_between_methods": "The three methods agree on the sign. They span 0.07 eV, or 6% of their mean size.", "parts_in_r²SCAN_eV": {"initial_state": -1.25, "screening": 0.07}, "alignment_and_images_included_in_r²SCAN_eV": -0.84, "reference_sites_in_r²SCAN": [{"neighbours": "8 O at 2.13 to 2.28 Å", "Bader_charge_e": 2.75}]}], "structure_in_r²SCAN": {"shape": "One H lies between the sites, with 1 O at 0.98 Å. An 8-fold site of Zr is empty, 1.30 Å from the H.", "largest_force_eV_per_Å": 0.03, "triplet_above_the_closed_shell_at_this_structure_and_k_point_eV": 5.1, "nearest_and_most_shifted_atoms": {"columns": "atom, x, y and z (Å from the defect's middle), Bader charge (e), and initial-state shift (eV; O 1s, Si 2p and Zr 3d) from its own site in the perfect crystal, or for one of the defect's own atoms from its reference", "rows": ["H1 0.125 0.585 0.261 +0.73 –", "O2 -0.089 1.532 0.167 -1.50 +0.30", "O3 1.177 -0.495 1.841 -1.48 -1.62", "O4 2.046 -0.545 -0.636 -1.46 -1.93", "O5 -2.310 -0.559 -0.643 -1.45 -1.99", "O6 -0.123 -2.773 0.129 -1.44 -2.03", "Si7 -0.115 2.744 1.274 +3.19 -0.37", "O8 -0.124 0.768 -2.372 -1.45 -1.58", "O9 -1.458 -0.543 1.881 -1.47 -1.71", "O10 -0.124 -1.914 -2.409 -1.45 -1.78", "Si11 -0.128 -0.575 2.743 +3.19 -1.24", "Zr12 -0.124 2.664 -1.806 +2.74 -0.86", "Si13 -0.128 -0.567 -3.239 +3.19 -1.21", "O14 1.103 2.729 2.333 -1.49 -0.49", "O15 1.971 2.734 -1.345 -1.49 -0.62", "O16 3.208 1.537 0.829 -1.49 -0.71", "Zr17 -0.122 -3.755 -1.687 +2.73 -1.25"]}, "primitive_cell_Å": ["3.3114 3.3114 2.9940", "-3.3114 -3.3114 2.9940", "3.3114 -3.3114 -2.9940"], "supercell_matrix": [[-3, -2, -2], [2, 0, -1], [0, -1, 2]], "nearest_image_Å": 13.8}, "run_times": ["r²SCAN relaxation in VASP, with core levels and a triplet's single point (180 atoms): 1,836 s on 16 vCPUs (Intel Xeon).", "r²SCAN relaxation of the perfect cell in VASP, with core levels (180 atoms): 726 s on 16 vCPUs (AMD EPYC).", "r²SCAN single point in VASP, and its Bader charges in critic2, 2 runs (180 atoms): 317 to 450 s each on 16 vCPUs (AMD EPYC, Intel Xeon).", "r²SCAN single points without a core hole and with each, in VASP, from a semilocal warm-up, 3 runs (180 atoms): 768 to 1,684 s each on 16 vCPUs (AMD EPYC).", "HSE06 single point without a core hole, in VASP, from a semilocal warm-up, 2 runs (180 atoms): 1,302 to 1,585 s each on 16 vCPUs (AMD EPYC).", "HSE06 single point with a core hole, in VASP, from a semilocal warm-up, 5 runs (180 atoms): 1,153 to 2,174 s each on 16 vCPUs (AMD EPYC, Intel Xeon).", "PBEsol single points without a core hole and with each, in VASP, from a semilocal warm-up, 3 runs (180 atoms): 422 to 796 s each on 16 vCPUs (AMD EPYC).", "PBEsol single point without a core hole, in VASP, from a semilocal warm-up (180 atoms): 254 s on 16 vCPUs (AMD EPYC)."]}